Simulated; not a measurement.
{"formula": "Ba2CaSi2O6", "space_group": "R-3m", "property": "band gap", "method": {"name": "HSE06, without phonons or spin–orbit coupling, but for the values that name the coupling", "program": "dft", "known_error": "In our tests on crystals other than halides to which it gave 4 to 6 eV, HSE06 missed 14 measured band gaps by 0.4 eV on average, nearly always too narrow, and 28 edges of absorption by as much, either way."}, "notes": ["Coordinates of k are in the reciprocal axes of the conventional cell."], "structure": {"cell": {"a": 5.89, "c": 18.088}, "sites": [["Ba", "6c", 0, 0, 0.2546], ["Ca", "3a", 0, 0, 0], ["Si", "6c", 0, 0, 0.4367], ["O", "18h", 0.15, 0.85, 0.5948]], "relaxed_in": "r²SCAN", "starting_structure": "a calculated one from the Alexandria database"}, "values": {"band_gap_eV": 4.55, "gap_type": "indirect", "valence_top_at": "zone-boundary point k = (0, 0, 1.5)", "conduction_bottom_at": "Γ", "least_direct_gap_eV": 5.18, "least_direct_gap_at": "zone-boundary point k = (0.5, 0, 0.5)", "band_gap_with_spin_orbit_eV": 4.53}, "ground_state": {"method": "r²SCAN", "program": "dft", "energy_above_hull_meV_per_atom": 108, "band_gap_eV": 3.73, "magnetic_order": "none"}, "notes_on_the_results": {"notes": ["The gap with spin–orbit coupling is HSE06's, less the 0.02 eV that the coupling takes from the gap in r²SCAN on this structure."]}, "run_times": {"this_property": ["HSE06 single point with band energies (11 atoms, 25 k-points, bands at 3 k-points): 9 s on 16 vCPUs (AMD EPYC).", "r²SCAN+SOC single point with band energies (11 atoms, 4×4×4 k-mesh, with a search for the band edges over many further k-points): 8 s on 16 vCPUs (AMD EPYC).", "Together these used 4.5 vCPU-minutes.", "Of these, the runs added for a study of the band edges with spin–orbit coupling (methods run: r²SCAN+SOC) used 2.1 vCPU-minutes.", "A calculation may also rest on runs that weren't added for it."]}}